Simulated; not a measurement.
{"material": "amorphous Hf₀.₇Ga₀.₃O₁.₈₅ on GaN", "family": "amorphous insulators on GaN and silicon carbide", "design": {"channel": "GaN", "host": "Hf", "guest": "Ga", "share": 0.3, "nitrogen": 0}, "what": "one periodic stack of amorphous Hf₀.₇Ga₀.₃O₁.₈₅ and GaN(0001), with two interfaces", "formula": "Ga132Hf28H18N120O83", "method": "Quenched from the melt with the learned potential PET-MAD, and partly relaxed in r²SCAN with the channel's inner planes held. The barriers use this stack's line-up, HSE06 edges for the channel, and dielectric-dependent PBE0 edges for the vibrating glass. The channel is two mirrored halves, whose backs are capped with hydrogen and face each other across a gap.", "check_against_measurements": {"summary": "Barriers for holes were compared with 18 photoemission values from three groups, mostly of simple oxides on GaN. A change of insulator within one group's values was 0.63 eV off, against 1.03 eV for predicting no change, but among the metal oxides alone it was hardly better than predicting no change. Barriers for electrons failed the same check (1.6 eV off, no better than no change), and oxynitrides, the interface's own dipole and the other properties are unchecked.", "properties": {"barrier for holes": {"bar": "missed, with an error in a change of 0.63 eV, where 0.5 was allowed and predicting no change gives 1.03", "least_change_taken_as_resolved": "0.65 eV"}}, "failed": {"barrier for electrons": "an error in a change of 1.63 eV, against a bar of 0.50 and 1.60 for predicting no change"}}, "known_limit": "Against 12 measured cases on GaN and SiC, ten of this method's conduction edges were within about 0.8 eV, as often high as low. MgO's was about 3 eV too low, and that of an oxide of Al and Ti 1.5 eV too high. So a change in the barrier for electrons between insulators was no better than predicting none.", "caveats": ["By our own rule, a cell is partly crystallised if its cations' strongest Bragg peak is over half a perfect crystal's. Glassy ones have 0.15 to 0.4 of it, and some lie between.", "The hybrid's gaps of these glasses can miss those of real films by about 2 eV either way. Silica's is 9.9 eV against a measured 8.9 (Afanas'ev and Stesmans, 2000), and MgO's barriers on GaN are 2.3 eV for holes and 0.1 for electrons, against a measured 1.2 and 2.8 (Supardan and colleagues, 2019)."], "against_photoemission": "This very pair wasn't compared. In the check's HfO₂ on GaN, the barrier for holes is 0.31 eV above the median of 2 series of measurements (whose values span 1.3 eV). This design may miss by another amount.", "quench_ps": 13.8, "partly_crystallised": false, "strongest_bragg_peak_of_the_cations": 0.243, "barriers_ev": {"electrons": 1.574, "holes": 1.24}, "r2scan_gap_at_one_k_point_ev": 2.422, "largest_force_left_ev_angstrom": 0.061, "structure_from_learned_potential": {"lattice_angstrom": [[9.567, 5.524, 0.0], [-9.567, 5.524, 0.0], [0.0, 0.0, 44.608]], "sites_fractional": [["Ga", 0.998, 0.4989, 0.6302], ["Ga", 0.1644, 0.8305, 0.6278], ["Ga", 0.9986, 0.9925, 0.6286], ["Ga", 0.1645, 0.3331, 0.6281], ["Ga", 0.3296, 0.6626, 0.6299], ["Ga", 0.3337, 0.1616, 0.6282], ["Ga", 0.498, 0.4974, 0.6298], ["Ga", 0.6711, 0.8288, 0.6309], ["Ga", 0.5022, 0.9982, 0.6288], ["Ga", 0.6655, 0.3305, 0.627], ["Ga", 0.8337, 0.6603, 0.6274], ["Ga", 0.8316, 0.1625, 0.6287], ["N", 0.1653, 0.6636, 0.6147], ["N", 0.3345, 0.995, 0.614], ["N", 0.1657, 0.1642, 0.6158], ["N", 0.3315, 0.4986, 0.6143], ["N", 0.5018, 0.8288, 0.6168], ["N", 0.4977, 0.3306, 0.6145], ["N", 0.6663, 0.6635, 0.615], ["N", 0.8333, 0.9961, 0.6148], ["N", 0.6671, 0.1641, 0.6139], ["N", 0.8325, 0.4947, 0.6137], ["N", 0.9986, 0.8281, 0.6131], ["N", 0.9965, 0.3315, 0.615], ["Ga", 0.1664, 0.666, 0.571], ["Ga", 0.3336, 0.9992, 0.5705], ["Ga", 0.1665, 0.1664, 0.5711], ["Ga", 0.3334, 0.5002, 0.5709], ["Ga", 0.5004, 0.8323, 0.5717], ["Ga", 0.4996, 0.3334, 0.5708], ["Ga", 0.6664, 0.6665, 0.5711], ["Ga", 0.8331, 0.9991, 0.571], ["Ga", 0.6669, 0.1663, 0.5704], ["Ga", 0.8338, 0.4995, 0.5703], ["Ga", 0.9999, 0.8326, 0.5701], ["Ga", 0.9993, 0.3335, 0.571], ["N", 0.0, 0.5, 0.5564], ["N", 0.1667, 0.8333, 0.5564], ["N", 0.0, 0.0, 0.5564], ["N", 0.1667, 0.3333, 0.5564], ["N", 0.3333, 0.6667, 0.5564], ["N", 0.3333, 0.1667, 0.5564], ["N", 0.5, 0.5, 0.5564], ["N", 0.6667, 0.8333, 0.5564], ["N", 0.5, 0.0, 0.5564], ["N", 0.6667, 0.3333, 0.5564], ["N", 0.8333, 0.6667, 0.5564], ["N", 0.8333, 0.1667, 0.5564], ["Ga", 0.0, 0.5, 0.5125], ["Ga", 0.1667, 0.8333, 0.5125], ["Ga", 0.0, 0.0, 0.5125], ["Ga", 0.1667, 0.3333, 0.5125], ["Ga", 0.3333, 0.6667, 0.5125], ["Ga", 0.3333, 0.1667, 0.5125], ["Ga", 0.5, 0.5, 0.5125], ["Ga", 0.6667, 0.8333, 0.5125], ["Ga", 0.5, 0.0, 0.5125], ["Ga", 0.6667, 0.3333, 0.5125], ["Ga", 0.8333, 0.6667, 0.5125], ["Ga", 0.8333, 0.1667, 0.5125], ["N", 0.1667, 0.6667, 0.4982], ["N", 0.3333, 1.0, 0.4982], ["N", 0.1667, 0.1667, 0.4982], ["N", 0.3333, 0.5, 0.4982], ["N", 0.5, 0.8333, 0.4982], ["N", 0.5, 0.3333, 0.4982], ["N", 0.6667, 0.6667, 0.4982], ["N", 0.8333, 1.0, 0.4982], ["N", 0.6667, 0.1667, 0.4982], ["N", 0.8333, 0.5, 0.4982], ["N", 0.0, 0.8333, 0.4982], ["N", 1.0, 0.3333, 0.4982], ["Ga", 0.1667, 0.6667, 0.4543], ["Ga", 0.3333, 1.0, 0.4543], ["Ga", 0.1667, 0.1667, 0.4543], ["Ga", 0.3333, 0.5, 0.4543], ["Ga", 0.5, 0.8333, 0.4543], ["Ga", 0.5, 0.3333, 0.4543], ["Ga", 0.6667, 0.6667, 0.4543], ["Ga", 0.8333, 1.0, 0.4543], ["Ga", 0.6667, 0.1667, 0.4543], ["Ga", 0.8333, 0.5, 0.4543], ["Ga", 0.0, 0.8333, 0.4543], ["Ga", 1.0, 0.3333, 0.4543], ["N", 0.0, 0.5, 0.44], ["N", 0.1667, 0.8333, 0.44], ["N", 0.0, 0.0, 0.44], ["N", 0.1667, 0.3333, 0.44], ["N", 0.3333, 0.6667, 0.44], ["N", 0.3333, 0.1667, 0.44], ["N", 0.5, 0.5, 0.44], ["N", 0.6667, 0.8333, 0.44], ["N", 0.5, 0.0, 0.44], ["N", 0.6667, 0.3333, 0.44], ["N", 0.8333, 0.6667, 0.44], ["N", 0.8333, 0.1667, 0.44], ["Ga", 0.0, 0.5, 0.3961], ["Ga", 0.1667, 0.8333, 0.3961], ["Ga", 0.0, 0.0, 0.3961], ["Ga", 0.1667, 0.3333, 0.3961], ["Ga", 0.3333, 0.6667, 0.3961], ["Ga", 0.3333, 0.1667, 0.3961], ["Ga", 0.5, 0.5, 0.3961], ["Ga", 0.6667, 0.8333, 0.3961], ["Ga", 0.5, 0.0, 0.3961], ["Ga", 0.6667, 0.3333, 0.3961], ["Ga", 0.8333, 0.6667, 0.3961], ["Ga", 0.8333, 0.1667, 0.3961], ["N", 0.1667, 0.6667, 0.3817], ["N", 0.3333, 1.0, 0.3817], ["N", 0.1667, 0.1667, 0.3817], ["N", 0.3333, 0.5, 0.3817], ["N", 0.5, 0.8333, 0.3817], ["N", 0.5, 0.3333, 0.3817], ["N", 0.6667, 0.6667, 0.3817], ["N", 0.8333, 1.0, 0.3817], ["N", 0.6667, 0.1667, 0.3817], ["N", 0.8333, 0.5, 0.3817], ["N", 0.0, 0.8333, 0.3817], ["N", 1.0, 0.3333, 0.3817], ["H", 0.3333, 1.0, 0.3589], ["H", 0.1667, 0.1667, 0.3589], ["H", 0.3333, 0.5, 0.3589], ["H", 0.5, 0.8333, 0.3589], ["H", 0.6667, 0.6667, 0.3589], ["H", 0.6667, 0.1667, 0.3589], ["H", 0.8333, 0.5, 0.3589], ["H", 0.0, 0.8333, 0.3589], ["H", 1.0, 0.3333, 0.3589], ["Ga", 0.999, 0.5091, 0.0025], ["Ga", 0.1701, 0.8381, 0.9974], ["Ga", 0.003, 0.0028, 0.9987], ["Ga", 0.1627, 0.3396, 0.0018], ["Ga", 0.3308, 0.6705, 0.9996], ["Ga", 0.3341, 0.1707, 0.0007], ["Ga", 0.4992, 0.5051, 0.002], ["Ga", 0.6698, 0.8366, 0.001], ["Ga", 0.5037, 0.0055, 0.9991], ["Ga", 0.6718, 0.3362, 0.9984], ["Ga", 0.8298, 0.668, 1.0], ["Ga", 0.8343, 0.1685, 0.002], ["N", 0.1681, 0.6744, 0.0151], ["N", 0.3364, 0.0045, 0.0137], ["N", 0.166, 0.1717, 0.0143], ["N", 0.3316, 0.5051, 0.0151], ["N", 0.5007, 0.8366, 0.0131], ["N", 0.5039, 0.3372, 0.0131], ["N", 0.6656, 0.6693, 0.0156], ["N", 0.8376, 0.0021, 0.0149], ["N", 0.6665, 0.1694, 0.0145], ["N", 0.83, 0.5022, 0.0153], ["N", 0.0016, 0.835, 0.0127], ["N", 0.9971, 0.3392, 0.0152], ["Ga", 0.1674, 0.6685, 0.0584], ["Ga", 0.3337, 1.0, 0.0577], ["Ga", 0.1661, 0.1668, 0.0581], ["Ga", 0.3332, 0.5011, 0.0586], ["Ga", 0.5, 0.8338, 0.0577], ["Ga", 0.5012, 0.3337, 0.0578], ["Ga", 0.667, 0.6671, 0.0587], ["Ga", 0.8344, 0.9999, 0.0584], ["Ga", 0.6661, 0.1671, 0.0581], ["Ga", 0.8323, 0.4999, 0.0585], ["Ga", 0.0007, 0.8335, 0.0572], ["Ga", 0.9996, 0.3341, 0.0588], ["N", 0.0, 0.5, 0.0726], ["N", 0.1667, 0.8333, 0.0726], ["N", 0.0, 0.0, 0.0726], ["N", 0.1667, 0.3333, 0.0726], ["N", 0.3333, 0.6667, 0.0726], ["N", 0.3333, 0.1667, 0.0726], ["N", 0.5, 0.5, 0.0726], ["N", 0.6667, 0.8333, 0.0726], ["N", 0.5, 0.0, 0.0726], ["N", 0.6667, 0.3333, 0.0726], ["N", 0.8333, 0.6667, 0.0726], ["N", 0.8333, 0.1667, 0.0726], ["Ga", 0.0, 0.5, 0.1164], ["Ga", 0.1667, 0.8333, 0.1164], ["Ga", 0.0, 0.0, 0.1164], ["Ga", 0.1667, 0.3333, 0.1164], ["Ga", 0.3333, 0.6667, 0.1164], ["Ga", 0.3333, 0.1667, 0.1164], ["Ga", 0.5, 0.5, 0.1164], ["Ga", 0.6667, 0.8333, 0.1164], ["Ga", 0.5, 0.0, 0.1164], ["Ga", 0.6667, 0.3333, 0.1164], ["Ga", 0.8333, 0.6667, 0.1164], ["Ga", 0.8333, 0.1667, 0.1164], ["N", 0.1667, 0.6667, 0.1308], ["N", 0.3333, 1.0, 0.1308], ["N", 0.1667, 0.1667, 0.1308], ["N", 0.3333, 0.5, 0.1308], ["N", 0.5, 0.8333, 0.1308], ["N", 0.5, 0.3333, 0.1308], ["N", 0.6667, 0.6667, 0.1308], ["N", 0.8333, 1.0, 0.1308], ["N", 0.6667, 0.1667, 0.1308], ["N", 0.8333, 0.5, 0.1308], ["N", 0.0, 0.8333, 0.1308], ["N", 1.0, 0.3333, 0.1308], ["Ga", 0.1667, 0.6667, 0.1747], ["Ga", 0.3333, 1.0, 0.1747], ["Ga", 0.1667, 0.1667, 0.1747], ["Ga", 0.3333, 0.5, 0.1747], ["Ga", 0.5, 0.8333, 0.1747], ["Ga", 0.5, 0.3333, 0.1747], ["Ga", 0.6667, 0.6667, 0.1747], ["Ga", 0.8333, 1.0, 0.1747], ["Ga", 0.6667, 0.1667, 0.1747], ["Ga", 0.8333, 0.5, 0.1747], ["Ga", 0.0, 0.8333, 0.1747], ["Ga", 1.0, 0.3333, 0.1747], ["N", 0.0, 0.5, 0.189], ["N", 0.1667, 0.8333, 0.189], ["N", 0.0, 0.0, 0.189], ["N", 0.1667, 0.3333, 0.189], ["N", 0.3333, 0.6667, 0.189], ["N", 0.3333, 0.1667, 0.189], ["N", 0.5, 0.5, 0.189], ["N", 0.6667, 0.8333, 0.189], ["N", 0.5, 0.0, 0.189], ["N", 0.6667, 0.3333, 0.189], ["N", 0.8333, 0.6667, 0.189], ["N", 0.8333, 0.1667, 0.189], ["Ga", 0.0, 0.5, 0.2329], ["Ga", 0.1667, 0.8333, 0.2329], ["Ga", 0.0, 0.0, 0.2329], ["Ga", 0.1667, 0.3333, 0.2329], ["Ga", 0.3333, 0.6667, 0.2329], ["Ga", 0.3333, 0.1667, 0.2329], ["Ga", 0.5, 0.5, 0.2329], ["Ga", 0.6667, 0.8333, 0.2329], ["Ga", 0.5, 0.0, 0.2329], ["Ga", 0.6667, 0.3333, 0.2329], ["Ga", 0.8333, 0.6667, 0.2329], ["Ga", 0.8333, 0.1667, 0.2329], ["N", 0.1667, 0.6667, 0.2472], ["N", 0.3333, 1.0, 0.2472], ["N", 0.1667, 0.1667, 0.2472], ["N", 0.3333, 0.5, 0.2472], ["N", 0.5, 0.8333, 0.2472], ["N", 0.5, 0.3333, 0.2472], ["N", 0.6667, 0.6667, 0.2472], ["N", 0.8333, 1.0, 0.2472], ["N", 0.6667, 0.1667, 0.2472], ["N", 0.8333, 0.5, 0.2472], ["N", 0.0, 0.8333, 0.2472], ["N", 1.0, 0.3333, 0.2472], ["H", 0.3333, 1.0, 0.2701], ["H", 0.1667, 0.1667, 0.2701], ["H", 0.3333, 0.5, 0.2701], ["H", 0.5, 0.8333, 0.2701], ["H", 0.6667, 0.6667, 0.2701], ["H", 0.6667, 0.1667, 0.2701], ["H", 0.8333, 0.5, 0.2701], ["H", 0.0, 0.8333, 0.2701], ["H", 1.0, 0.3333, 0.2701], ["O", 0.9774, 0.6761, 0.8998], ["O", 0.0405, 0.2717, 0.8707], ["O", 0.3947, 0.2952, 0.77], ["Hf", 0.8986, 0.7113, 0.7578], ["Ga", 0.2386, 0.5016, 0.7544], ["Hf", 0.8407, 0.5132, 0.9325], ["O", 0.0022, 0.5453, 0.9616], ["O", 0.8123, 0.6897, 0.8024], ["Hf", 0.7965, 0.4802, 0.8169], ["O", 0.9896, 0.5201, 0.6716], ["O", 0.1231, 0.1309, 0.8282], ["O", 0.7309, 0.6345, 0.7205], ["Ga", 0.6094, 0.6913, 0.7363], ["Ga", 0.4509, 0.4515, 0.7927], ["O", 0.866, 0.9861, 0.7999], ["O", 0.5038, 0.9449, 0.8916], ["O", 0.5383, 0.022, 0.6701], ["Hf", 0.5336, 0.221, 0.7665], ["O", 0.9493, 0.2461, 0.792], ["O", 0.4768, 0.5128, 0.9607], ["O", 0.5656, 0.0904, 0.8344], ["O", 0.01, 0.0066, 0.9562], ["O", 0.5785, 0.6487, 0.8817], ["O", 0.05, 0.866, 0.7817], ["Hf", 0.1969, 0.2379, 0.8677], ["O", 0.3514, 0.1397, 0.7253], ["O", 0.3028, 0.9214, 0.8482], ["Ga", 0.6885, 0.161, 0.9372], ["Ga", 0.2693, 0.2506, 0.7375], ["Ga", 0.9273, 0.9948, 0.7524], ["O", 0.4791, 0.4979, 0.6701], ["O", 0.9761, 0.8816, 0.7235], ["O", 0.7854, 0.8284, 0.8467], ["Hf", 0.1378, 0.5152, 0.9344], ["O", 0.8249, 0.1437, 0.9614], ["O", 0.5229, 0.0146, 0.9561], ["Hf", 0.3693, 0.6218, 0.8768], ["Hf", 0.1531, 0.6783, 0.6973], ["Ga", 0.33, 0.4961, 0.6862], ["O", 0.0294, 0.8582, 0.8591], ["O", 0.7082, 0.3294, 0.9566], ["O", 0.1847, 0.1616, 0.9096], ["Hf", 0.375, 0.8587, 0.9289], ["Hf", 0.9849, 0.9143, 0.8187], ["Ga", 0.8447, 0.9968, 0.9412], ["O", 0.5212, 0.6236, 0.7722], ["O", 0.656, 0.2213, 0.8979], ["O", 0.5191, 0.7946, 0.8456], ["O", 0.1623, 0.3727, 0.9605], ["O", 0.834, 0.1439, 0.6703], ["O", 0.3378, 0.1267, 0.669], ["O", 0.2057, 0.877, 0.9565], ["O", 0.827, 0.6433, 0.6686], ["Hf", 0.1713, 0.994, 0.698], ["Hf", 0.8024, 0.4783, 0.699], ["O", 0.0752, 0.3514, 0.7369], ["O", 0.2501, 0.6559, 0.8454], ["Hf", 0.4334, 0.8933, 0.8198], ["O", 0.1356, 0.1621, 0.7064], ["O", 0.7952, 0.843, 0.9081], ["O", 0.3124, 0.7577, 0.7876], ["O", 0.1616, 0.8302, 0.6695], ["Hf", 0.9115, 0.3633, 0.7591], ["Hf", 0.6665, 0.7641, 0.8057], ["O", 0.5446, 0.563, 0.8249], ["Hf", 0.8561, 0.2545, 0.8774], ["Hf", 0.8356, 0.7218, 0.8789], ["Hf", 0.3127, 0.3426, 0.9364], ["Ga", 0.8449, 0.7976, 0.6891], ["O", 0.4062, 0.2379, 0.8606], ["O", 0.3172, 0.1824, 0.9596], ["O", 0.5558, 0.055, 0.7255], ["O", 0.8483, 0.0644, 0.7248], ["O", 0.8277, 0.3287, 0.8378], ["O", 0.8609, 0.3358, 0.715], ["Hf", 0.6634, 0.8932, 0.8806], ["Hf", 0.5324, 0.4515, 0.865], ["O", 0.1545, 0.3591, 0.6695], ["O", 0.4963, 0.7485, 0.9158], ["O", 0.0191, 0.6345, 0.8308], ["O", 0.7766, 0.07, 0.9101], ["O", 0.2596, 0.4665, 0.909], ["O", 0.6014, 0.3647, 0.8018], ["Hf", 0.4659, 0.0961, 0.8732], ["O", 0.3331, 0.4365, 0.8572], ["O", 0.9448, 0.4112, 0.911], ["O", 0.4592, 0.4019, 0.9074], ["O", 0.1062, 0.1348, 0.7636], ["O", 0.705, 0.8424, 0.6742], ["O", 0.9995, 0.9537, 0.6688], ["O", 0.7747, 0.0661, 0.8537], ["O", 0.6961, 0.8328, 0.9601], ["Hf", 0.6705, 0.987, 0.6982], ["O", 0.2531, 0.8735, 0.7209], ["O", 0.3409, 0.4484, 0.7264], ["O", 0.7914, 0.6327, 0.9599], ["O", 0.2304, 0.6852, 0.9016], ["O", 0.3015, 0.9826, 0.9064], ["O", 0.0946, 0.5127, 0.7774], ["Ga", 0.1107, 0.2385, 0.7962], ["O", 0.4287, 0.0173, 0.779], ["Hf", 0.7592, 0.1147, 0.8106], ["Hf", 0.3975, 0.8656, 0.7469], ["Ga", 0.1558, 0.6221, 0.809], ["O", 0.6239, 0.3327, 0.7264], ["O", 0.7706, 0.8141, 0.76], ["Hf", 0.1373, 0.75, 0.8676], ["O", 0.6095, 0.9199, 0.795], ["O", 0.6616, 0.3295, 0.6689], ["O", 0.2622, 0.4185, 0.7909], ["O", 0.7204, 0.226, 0.7775], ["O", 0.3028, 0.6448, 0.672], ["O", 0.5496, 0.8164, 0.7254], ["O", 0.2991, 0.6819, 0.9586], ["Ga", 0.1937, 0.0228, 0.9359], ["Hf", 0.6193, 0.6571, 0.9314], ["O", 0.8624, 0.515, 0.7727], ["Hf", 0.5112, 0.173, 0.6955], ["Hf", 1.0, 0.2395, 0.6999], ["O", 0.7419, 0.5362, 0.8548], ["O", 0.9767, 0.6311, 0.7225], ["O", 0.268, 0.6553, 0.7314], ["O", 0.7129, 0.5599, 0.9089]]}, "structure_after_r2scan": {"lattice_angstrom": [[9.567, 5.524, 0.0], [-9.567, 5.524, 0.0], [0.0, 0.0, 44.608]], "sites_fractional": [["Ga", 0.9981, 0.4988, 0.6302], ["Ga", 0.1647, 0.8306, 0.6278], ["Ga", 0.999, 0.9928, 0.6285], ["Ga", 0.165, 0.3334, 0.6279], ["Ga", 0.3297, 0.6625, 0.6297], ["Ga", 0.334, 0.1617, 0.6284], ["Ga", 0.4983, 0.4978, 0.6297], ["Ga", 0.6712, 0.8289, 0.631], ["Ga", 0.5028, 0.9986, 0.629], ["Ga", 0.6658, 0.3307, 0.6272], ["Ga", 0.8341, 0.6606, 0.6274], ["Ga", 0.8321, 0.1622, 0.6287], ["N", 0.1655, 0.6637, 0.6147], ["N", 0.335, 0.9953, 0.6141], ["N", 0.1663, 0.1643, 0.6157], ["N", 0.3317, 0.4987, 0.6141], ["N", 0.5023, 0.829, 0.6168], ["N", 0.498, 0.3307, 0.6146], ["N", 0.6667, 0.6638, 0.615], ["N", 0.8334, 0.9958, 0.6147], ["N", 0.6677, 0.1645, 0.614], ["N", 0.8326, 0.4949, 0.6137], ["N", 0.9991, 0.8282, 0.6131], ["N", 0.9968, 0.3314, 0.615], ["Ga", 0.1664, 0.666, 0.571], ["Ga", 0.3338, 0.9992, 0.5706], ["Ga", 0.1666, 0.1664, 0.5712], ["Ga", 0.3334, 0.5003, 0.5708], ["Ga", 0.5005, 0.8325, 0.5718], ["Ga", 0.4997, 0.3335, 0.5709], ["Ga", 0.6665, 0.6667, 0.5712], ["Ga", 0.8331, 0.9991, 0.571], ["Ga", 0.667, 0.1665, 0.5706], ["Ga", 0.8338, 0.4995, 0.5704], ["Ga", 0.9999, 0.8326, 0.5702], ["Ga", 0.9992, 0.3335, 0.5711], ["N", 0.0, 0.5, 0.5564], ["N", 0.1667, 0.8333, 0.5564], ["N", 0.0, 0.0, 0.5564], ["N", 0.1667, 0.3333, 0.5564], ["N", 0.3333, 0.6667, 0.5564], ["N", 0.3333, 0.1667, 0.5564], ["N", 0.5, 0.5, 0.5564], ["N", 0.6667, 0.8333, 0.5564], ["N", 0.5, 0.0, 0.5564], ["N", 0.6667, 0.3333, 0.5564], ["N", 0.8333, 0.6667, 0.5564], ["N", 0.8333, 0.1667, 0.5564], ["Ga", 0.0, 0.5, 0.5125], ["Ga", 0.1667, 0.8333, 0.5125], ["Ga", 0.0, 0.0, 0.5125], ["Ga", 0.1667, 0.3333, 0.5125], ["Ga", 0.3333, 0.6667, 0.5125], ["Ga", 0.3333, 0.1667, 0.5125], ["Ga", 0.5, 0.5, 0.5125], ["Ga", 0.6667, 0.8333, 0.5125], ["Ga", 0.5, 0.0, 0.5125], ["Ga", 0.6667, 0.3333, 0.5125], ["Ga", 0.8333, 0.6667, 0.5125], ["Ga", 0.8333, 0.1667, 0.5125], ["N", 0.1667, 0.6667, 0.4982], ["N", 0.3333, 1.0, 0.4982], ["N", 0.1667, 0.1667, 0.4982], ["N", 0.3333, 0.5, 0.4982], ["N", 0.5, 0.8333, 0.4982], ["N", 0.5, 0.3333, 0.4982], ["N", 0.6667, 0.6667, 0.4982], ["N", 0.8333, 1.0, 0.4982], ["N", 0.6667, 0.1667, 0.4982], ["N", 0.8333, 0.5, 0.4982], ["N", 0.0, 0.8333, 0.4982], ["N", 1.0, 0.3333, 0.4982], ["Ga", 0.1667, 0.6667, 0.4543], ["Ga", 0.3333, 1.0, 0.4543], ["Ga", 0.1667, 0.1667, 0.4543], ["Ga", 0.3333, 0.5, 0.4543], ["Ga", 0.5, 0.8333, 0.4543], ["Ga", 0.5, 0.3333, 0.4543], ["Ga", 0.6667, 0.6667, 0.4543], ["Ga", 0.8333, 1.0, 0.4543], ["Ga", 0.6667, 0.1667, 0.4543], ["Ga", 0.8333, 0.5, 0.4543], ["Ga", 0.0, 0.8333, 0.4543], ["Ga", 1.0, 0.3333, 0.4543], ["N", 0.0, 0.5, 0.44], ["N", 0.1667, 0.8333, 0.44], ["N", 0.0, 0.0, 0.44], ["N", 0.1667, 0.3333, 0.44], ["N", 0.3333, 0.6667, 0.44], ["N", 0.3333, 0.1667, 0.44], ["N", 0.5, 0.5, 0.44], ["N", 0.6667, 0.8333, 0.44], ["N", 0.5, 0.0, 0.44], ["N", 0.6667, 0.3333, 0.44], ["N", 0.8333, 0.6667, 0.44], ["N", 0.8333, 0.1667, 0.44], ["Ga", 0.0, 0.5, 0.3961], ["Ga", 0.1667, 0.8333, 0.3961], ["Ga", 0.0, 0.0, 0.3961], ["Ga", 0.1667, 0.3333, 0.3961], ["Ga", 0.3333, 0.6667, 0.3961], ["Ga", 0.3333, 0.1667, 0.3961], ["Ga", 0.5, 0.5, 0.3961], ["Ga", 0.6667, 0.8333, 0.3961], ["Ga", 0.5, 0.0, 0.3961], ["Ga", 0.6667, 0.3333, 0.3961], ["Ga", 0.8333, 0.6667, 0.3961], ["Ga", 0.8333, 0.1667, 0.3961], ["N", 0.1667, 0.6667, 0.3817], ["N", 0.3333, 1.0, 0.3817], ["N", 0.1667, 0.1667, 0.3817], ["N", 0.3333, 0.5, 0.3817], ["N", 0.5, 0.8333, 0.3817], ["N", 0.5, 0.3333, 0.3817], ["N", 0.6667, 0.6667, 0.3817], ["N", 0.8333, 1.0, 0.3817], ["N", 0.6667, 0.1667, 0.3817], ["N", 0.8333, 0.5, 0.3817], ["N", 0.0, 0.8333, 0.3817], ["N", 1.0, 0.3333, 0.3817], ["H", 0.3333, 1.0, 0.3589], ["H", 0.1667, 0.1667, 0.3589], ["H", 0.3333, 0.5, 0.3589], ["H", 0.5, 0.8333, 0.3589], ["H", 0.6667, 0.6667, 0.3589], ["H", 0.6667, 0.1667, 0.3589], ["H", 0.8333, 0.5, 0.3589], ["H", 0.0, 0.8333, 0.3589], ["H", 1.0, 0.3333, 0.3589], ["Ga", 0.9988, 0.5089, 0.002], ["Ga", 0.1701, 0.8379, 0.9975], ["Ga", 0.0032, 0.0025, 0.9985], ["Ga", 0.1631, 0.3399, 0.002], ["Ga", 0.331, 0.6702, 0.9998], ["Ga", 0.335, 0.1717, 0.0008], ["Ga", 0.4992, 0.5049, 0.0023], ["Ga", 0.6695, 0.8355, 0.0004], ["Ga", 0.5041, 0.005, 0.9994], ["Ga", 0.6722, 0.3352, 0.9984], ["Ga", 0.8285, 0.6663, 0.9988], ["Ga", 0.8343, 0.1673, 0.0018], ["N", 0.1678, 0.6739, 0.015], ["N", 0.3367, 0.0049, 0.0138], ["N", 0.1661, 0.1716, 0.0142], ["N", 0.3316, 0.5051, 0.0155], ["N", 0.5011, 0.8361, 0.0133], ["N", 0.5049, 0.3374, 0.0133], ["N", 0.6665, 0.6692, 0.0153], ["N", 0.8376, 0.001, 0.0148], ["N", 0.6674, 0.1691, 0.0146], ["N", 0.8301, 0.5021, 0.0149], ["N", 0.0006, 0.8338, 0.0124], ["N", 0.997, 0.339, 0.015], ["Ga", 0.1672, 0.6684, 0.0582], ["Ga", 0.3336, 0.0, 0.0577], ["Ga", 0.166, 0.1667, 0.0581], ["Ga", 0.3331, 0.5012, 0.0587], ["Ga", 0.5002, 0.8336, 0.0576], ["Ga", 0.5014, 0.3337, 0.0577], ["Ga", 0.6674, 0.6673, 0.0585], ["Ga", 0.8344, 0.9997, 0.0582], ["Ga", 0.6663, 0.1671, 0.0582], ["Ga", 0.8322, 0.5001, 0.0582], ["Ga", 0.0002, 0.8331, 0.057], ["Ga", 0.9994, 0.3342, 0.0586], ["N", 0.0, 0.5, 0.0726], ["N", 0.1667, 0.8333, 0.0726], ["N", 0.0, 0.0, 0.0726], ["N", 0.1667, 0.3333, 0.0726], ["N", 0.3333, 0.6667, 0.0726], ["N", 0.3333, 0.1667, 0.0726], ["N", 0.5, 0.5, 0.0726], ["N", 0.6667, 0.8333, 0.0726], ["N", 0.5, 0.0, 0.0726], ["N", 0.6667, 0.3333, 0.0726], ["N", 0.8333, 0.6667, 0.0726], ["N", 0.8333, 0.1667, 0.0726], ["Ga", 0.0, 0.5, 0.1164], ["Ga", 0.1667, 0.8333, 0.1164], ["Ga", 0.0, 0.0, 0.1164], ["Ga", 0.1667, 0.3333, 0.1164], ["Ga", 0.3333, 0.6667, 0.1164], ["Ga", 0.3333, 0.1667, 0.1164], ["Ga", 0.5, 0.5, 0.1164], ["Ga", 0.6667, 0.8333, 0.1164], ["Ga", 0.5, 0.0, 0.1164], ["Ga", 0.6667, 0.3333, 0.1164], ["Ga", 0.8333, 0.6667, 0.1164], ["Ga", 0.8333, 0.1667, 0.1164], ["N", 0.1667, 0.6667, 0.1308], ["N", 0.3333, 1.0, 0.1308], ["N", 0.1667, 0.1667, 0.1308], ["N", 0.3333, 0.5, 0.1308], ["N", 0.5, 0.8333, 0.1308], ["N", 0.5, 0.3333, 0.1308], ["N", 0.6667, 0.6667, 0.1308], ["N", 0.8333, 1.0, 0.1308], ["N", 0.6667, 0.1667, 0.1308], ["N", 0.8333, 0.5, 0.1308], ["N", 0.0, 0.8333, 0.1308], ["N", 1.0, 0.3333, 0.1308], ["Ga", 0.1667, 0.6667, 0.1747], ["Ga", 0.3333, 1.0, 0.1747], ["Ga", 0.1667, 0.1667, 0.1747], ["Ga", 0.3333, 0.5, 0.1747], ["Ga", 0.5, 0.8333, 0.1747], ["Ga", 0.5, 0.3333, 0.1747], ["Ga", 0.6667, 0.6667, 0.1747], ["Ga", 0.8333, 1.0, 0.1747], ["Ga", 0.6667, 0.1667, 0.1747], ["Ga", 0.8333, 0.5, 0.1747], ["Ga", 0.0, 0.8333, 0.1747], ["Ga", 1.0, 0.3333, 0.1747], ["N", 0.0, 0.5, 0.189], ["N", 0.1667, 0.8333, 0.189], ["N", 0.0, 0.0, 0.189], ["N", 0.1667, 0.3333, 0.189], ["N", 0.3333, 0.6667, 0.189], ["N", 0.3333, 0.1667, 0.189], ["N", 0.5, 0.5, 0.189], ["N", 0.6667, 0.8333, 0.189], ["N", 0.5, 0.0, 0.189], ["N", 0.6667, 0.3333, 0.189], ["N", 0.8333, 0.6667, 0.189], ["N", 0.8333, 0.1667, 0.189], ["Ga", 0.0, 0.5, 0.2329], ["Ga", 0.1667, 0.8333, 0.2329], ["Ga", 0.0, 0.0, 0.2329], ["Ga", 0.1667, 0.3333, 0.2329], ["Ga", 0.3333, 0.6667, 0.2329], ["Ga", 0.3333, 0.1667, 0.2329], ["Ga", 0.5, 0.5, 0.2329], ["Ga", 0.6667, 0.8333, 0.2329], ["Ga", 0.5, 0.0, 0.2329], ["Ga", 0.6667, 0.3333, 0.2329], ["Ga", 0.8333, 0.6667, 0.2329], ["Ga", 0.8333, 0.1667, 0.2329], ["N", 0.1667, 0.6667, 0.2472], ["N", 0.3333, 1.0, 0.2472], ["N", 0.1667, 0.1667, 0.2472], ["N", 0.3333, 0.5, 0.2472], ["N", 0.5, 0.8333, 0.2472], ["N", 0.5, 0.3333, 0.2472], ["N", 0.6667, 0.6667, 0.2472], ["N", 0.8333, 1.0, 0.2472], ["N", 0.6667, 0.1667, 0.2472], ["N", 0.8333, 0.5, 0.2472], ["N", 0.0, 0.8333, 0.2472], ["N", 1.0, 0.3333, 0.2472], ["H", 0.3333, 1.0, 0.2701], ["H", 0.1667, 0.1667, 0.2701], ["H", 0.3333, 0.5, 0.2701], ["H", 0.5, 0.8333, 0.2701], ["H", 0.6667, 0.6667, 0.2701], ["H", 0.6667, 0.1667, 0.2701], ["H", 0.8333, 0.5, 0.2701], ["H", 0.0, 0.8333, 0.2701], ["H", 1.0, 0.3333, 0.2701], ["O", 0.9758, 0.6702, 0.8991], ["O", 0.0386, 0.2612, 0.8693], ["O", 0.4003, 0.3002, 0.7701], ["Hf", 0.9018, 0.7107, 0.7573], ["Ga", 0.2362, 0.5009, 0.7537], ["Hf", 0.8372, 0.5058, 0.9313], ["O", 0.9996, 0.5429, 0.9611], ["O", 0.8192, 0.692, 0.8013], ["Hf", 0.8014, 0.4783, 0.8167], ["O", 0.99, 0.5195, 0.6713], ["O", 0.132, 0.1306, 0.8278], ["O", 0.7316, 0.6326, 0.7203], ["Ga", 0.6095, 0.6892, 0.7357], ["Ga", 0.4467, 0.4549, 0.7926], ["O", 0.8775, 0.9894, 0.7981], ["O", 0.5136, 0.9516, 0.8946], ["O", 0.5396, 0.0224, 0.67], ["Hf", 0.5375, 0.2228, 0.7673], ["O", 0.9551, 0.2495, 0.792], ["O", 0.4745, 0.5116, 0.9615], ["O", 0.5659, 0.0954, 0.835], ["O", 0.0118, 0.0059, 0.956], ["O", 0.5919, 0.6578, 0.8795], ["O", 0.0554, 0.8675, 0.7803], ["Hf", 0.2014, 0.2386, 0.8675], ["O", 0.3513, 0.1389, 0.7255], ["O", 0.3069, 0.9087, 0.8506], ["Ga", 0.6896, 0.1567, 0.9375], ["Ga", 0.273, 0.2519, 0.7377], ["Ga", 0.9292, 0.9957, 0.7532], ["O", 0.479, 0.4997, 0.6698], ["O", 0.9757, 0.8811, 0.7231], ["O", 0.7925, 0.8314, 0.845], ["Hf", 0.1382, 0.5172, 0.9341], ["O", 0.825, 0.1397, 0.9614], ["O", 0.5247, 0.0122, 0.957], ["Hf", 0.3666, 0.615, 0.8766], ["Hf", 0.1521, 0.6775, 0.6969], ["Ga", 0.3299, 0.4961, 0.6863], ["O", 0.0331, 0.8539, 0.8583], ["O", 0.7078, 0.3254, 0.9568], ["O", 0.1919, 0.1658, 0.9095], ["Hf", 0.3752, 0.8588, 0.9296], ["Hf", 0.9911, 0.9121, 0.8179], ["Ga", 0.844, 0.9906, 0.9408], ["O", 0.5224, 0.6249, 0.7717], ["O", 0.662, 0.2245, 0.8987], ["O", 0.503, 0.7929, 0.8483], ["O", 0.1641, 0.3764, 0.961], ["O", 0.835, 0.1421, 0.6701], ["O", 0.3385, 0.127, 0.669], ["O", 0.2066, 0.8779, 0.9567], ["O", 0.8291, 0.6453, 0.6685], ["Hf", 0.1718, 0.9935, 0.6983], ["Hf", 0.799, 0.4775, 0.6994], ["O", 0.0751, 0.3539, 0.7354], ["O", 0.2262, 0.6209, 0.8474], ["Hf", 0.4396, 0.9028, 0.8192], ["O", 0.1389, 0.1631, 0.7062], ["O", 0.7964, 0.8402, 0.9083], ["O", 0.3174, 0.7551, 0.7885], ["O", 0.1613, 0.8302, 0.6694], ["Hf", 0.9111, 0.3625, 0.7583], ["Hf", 0.6738, 0.7631, 0.8045], ["O", 0.5497, 0.5635, 0.8241], ["Hf", 0.8588, 0.2503, 0.8777], ["Hf", 0.8381, 0.7241, 0.8781], ["Hf", 0.3095, 0.3463, 0.9365], ["Ga", 0.8459, 0.7991, 0.6889], ["O", 0.4163, 0.243, 0.8644], ["O", 0.3194, 0.1876, 0.9598], ["O", 0.5537, 0.0519, 0.7256], ["O", 0.8499, 0.0642, 0.7251], ["O", 0.8317, 0.3257, 0.8378], ["O", 0.8564, 0.3333, 0.7146], ["Hf", 0.66, 0.8895, 0.8807], ["Hf", 0.5406, 0.4573, 0.8653], ["O", 0.1556, 0.3576, 0.6692], ["O", 0.4916, 0.7374, 0.915], ["O", 0.0207, 0.6345, 0.8285], ["O", 0.7814, 0.0684, 0.9099], ["O", 0.2426, 0.4533, 0.9075], ["O", 0.6056, 0.3576, 0.8028], ["Hf", 0.4706, 0.0956, 0.8748], ["O", 0.3394, 0.4348, 0.8564], ["O", 0.9471, 0.4094, 0.9104], ["O", 0.4629, 0.4338, 0.9085], ["O", 0.1111, 0.1388, 0.763], ["O", 0.7044, 0.8425, 0.6741], ["O", 0.0002, 0.9564, 0.6687], ["O", 0.7703, 0.0618, 0.8536], ["O", 0.6941, 0.8289, 0.9597], ["Hf", 0.6716, 0.9882, 0.6987], ["O", 0.2524, 0.8732, 0.7209], ["O", 0.3417, 0.4489, 0.7262], ["O", 0.7862, 0.625, 0.9588], ["O", 0.2332, 0.6873, 0.902], ["O", 0.3122, 0.9919, 0.9081], ["O", 0.0943, 0.5164, 0.7758], ["Ga", 0.113, 0.2365, 0.7964], ["O", 0.431, 0.0162, 0.7793], ["Hf", 0.7666, 0.1195, 0.8109], ["Hf", 0.3957, 0.8635, 0.7467], ["Ga", 0.1602, 0.6147, 0.809], ["O", 0.622, 0.3315, 0.7267], ["O", 0.7712, 0.8121, 0.7594], ["Hf", 0.1323, 0.7363, 0.8669], ["O", 0.6174, 0.9205, 0.7974], ["O", 0.6604, 0.3299, 0.6689], ["O", 0.26, 0.4195, 0.7906], ["O", 0.7223, 0.2217, 0.777], ["O", 0.3013, 0.6432, 0.6716], ["O", 0.5512, 0.816, 0.7253], ["O", 0.2997, 0.682, 0.9589], ["Ga", 0.1989, 0.0271, 0.9363], ["Hf", 0.6153, 0.647, 0.9303], ["O", 0.8574, 0.5103, 0.7717], ["Hf", 0.511, 0.1724, 0.6958], ["Hf", 0.0019, 0.2362, 0.6995], ["O", 0.7478, 0.5404, 0.8533], ["O", 0.9776, 0.6296, 0.7222], ["O", 0.2701, 0.6564, 0.7307], ["O", 0.7116, 0.5519, 0.9067]]}, "definitions": "The barrier for holes is the channel's valence edge less the insulator's, and that for electrons is the insulator's conduction edge less the channel's. By our own rule, the glass's valence edge passes over one filled level for every 20 anions, which in oxides usually puts it 0.2 to 0.7 eV under the highest, and with nitrogen can put it further. Its conduction edge passes over up to as many empty levels that are spread over fewer than ten atoms.", "run_times": ["r²SCAN and HSE06 on the channel's crystal (4 atoms): 11 s on 16 vCPUs (Intel Xeon).", "melt, quench and vibrations of the glass with PET-MAD, 6 runs (114 atoms): 1,248 to 3,515 s each on 4 vCPUs (AMD EPYC, Intel Xeon).", "r²SCAN relaxation of the glass in the DFT code, 6 runs (114 atoms): 141 to 385 s each on 16 vCPUs (AMD EPYC).", "levels of the glass in the DFT code, once with HSE06 and twice with dielectric-dependent PBE0, 6 runs (114 atoms): 635 to 1,113 s each on 16 vCPUs (AMD EPYC, Intel Xeon).", "melt and quench of the insulator on the channel with PET-MAD, 10 runs (291 atoms): 1,010 to 2,972 s each on 16 vCPUs (AMD EPYC, Intel Xeon).", "r²SCAN relaxation of the stack in the DFT code, 10 runs (381 atoms): 409 to 801 s each on 16 vCPUs (AMD EPYC, Intel Xeon)."]}